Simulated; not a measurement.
{"formula": "H3BO3", "space_group": "P3_2", "property": "spin–orbit splittings at the band edges", "method": {"name": "r²SCAN with spin–orbit coupling", "program": "dft", "known_error": "In our tests on 11 semiconductors with no atom heavier than tellurium, r²SCAN's split-off energies were typically 5% under the measured ones (in Carrier and Wei, arXiv:cond-mat/0403409), while its gaps are usually too narrow, and its spin splittings have had only one test against measurement (Sakano et al., arXiv:1205.3005)."}, "notes": ["The bands, and so the gap, were made self-consistent with spin–orbit coupling, with no atom moved.", "Coordinates of k are in the reciprocal axes of the conventional cell.", "The remaining notes are on the crystal's structure and ground state.", "In a crystal of molecules, the gap in r²SCAN+rVV10 was typically 35 to 45% narrower than by G₀W₀ in our tests."], "structure": {"cell": {"a": 6.956, "c": 8.729}, "sites": [["H", "3a", 0.0203, 0.1598, 0.0115], ["H", "3a", 0.1182, 0.7196, 0.6667], ["H", "3a", 0.1884, 0.428, 0.6778], ["H", "3a", 0.4066, 0.0793, 0.6815], ["H", "3a", 0.382, 0.2299, 1.0025], ["H", "3a", 0.4999, 0.0516, 0.3465], ["B", "3a", 0.1453, 0.1234, 0.6868], ["B", "3a", 0.5422, 0.3561, 0.3307], ["O", "3a", 0.0052, 0.2482, 0.354], ["O", "3a", 0.0399, 0.5561, 0.6577], ["O", "3a", 0.0763, 0.7267, 0.0218], ["O", "3a", 0.106, 0.0814, 0.0159], ["O", "3a", 0.4146, 0.1297, 0.337], ["O", "3a", 0.5461, 0.3148, -0.0005]], "relaxed_in": "r²SCAN+rVV10", "starting_structure": "a measured one from the Crystallography Open Database"}, "values": {"r²SCAN_gap_without_the_coupling_eV": 6.97, "r²SCAN_gap_with_the_coupling_eV": 6.97, "valence_top_at": "near k = (0.2, 0.03, 0.1)", "conduction_bottom_at": "Γ", "valence_spin_splitting_meV": 0, "conduction_spin_splitting_meV": 0, "conduction_spin_splitting_coefficient_α_eV_Å": "under 0.05"}, "ground_state": {"method": "r²SCAN+rVV10", "program": "dft", "energy_above_hull_meV_per_atom": 0, "magnetic_order": "none"}, "notes_on_the_results": {"notes": ["Without the coupling, neither edge is a threefold level that lies clear of the other bands, so no split-off energy is given.", "Spins at the valence edge: the band's two branches lie within 1 meV of each other. The edge is a valley away from the k-points at which time reversal makes them meet, so it has no linear coefficient.", "Spins at the conduction edge: the band's two branches lie within 1 meV of each other. Near Γ they have no splitting that is linear in k, or one with a coefficient under 0.05 eV Å.", "The remaining notes are on the crystal's structure and ground state.", "Its volume ends 11% smaller and its cell's c ends 9% shorter than in the measured structure from which it began. The calculation leaves out thermal and zero-point expansion."]}, "run_times": {"this_property": ["r²SCAN single point (42 atoms, 24 k-points): 14 s on 4 vCPUs (Intel Xeon).", "r²SCAN single point (42 atoms, 135 k-points): 13 s on 16 vCPUs (Intel Xeon).", "r²SCAN single point with band energies, 2 runs (42 atoms, 24 k-points): 8 s (bands at 31 k-points) and 9 s (bands at 26 k-points) on 16 vCPUs (Intel Xeon).", "r²SCAN+SOC single point with band energies (42 atoms, 24 k-points, with a search for the band edges over many further k-points): 54 s on 16 vCPUs (Intel Xeon).", "Together these used 23 vCPU-minutes."]}}